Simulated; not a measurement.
{"material": "amorphous SiO₂/largely crystalline HfO₂ with an oxide layer of 75% Pr and 25% Ba", "family": "dipole layers between amorphous silica and largely crystalline hafnia", "design": {"dopant": "Ba", "codopant": "Pr", "share": 75}, "added_cations_1e14_per_cm2": {"Ba": 1.81, "Pr": 5.44}, "method": "Learned potentials made this structure. NEP89 quenched the two films, and PET-MAD relaxed them, and then, with every mass set to 25 u, melted the middle of the stack at 5000 K, held it at 3200 K for 4.5 ps, cooled it to 1400 K in 9 ps and then to 100 K, and relaxed it. r²SCAN in our DFT code at 500 eV (PAW, Γ point, dipole correction) then relaxed it for up to 12 steps, towards 0.12 eV/Å. Atoms tagged 0 stayed where the potentials put them, and those tagged 2 moved as one body. The undoped stacks' and crystalline oxides' values were calculated beforehand in our DFT code, with the same PAW files. A threshold shift is the vacuum step of a blank, which is the same stack with a layer of HfO₂, less this stack's. The learned potential is poor for open 4f shells, so it melted La in place of Pr, and only the DFT relaxation tells the two apart. There Pr is trivalent, with its 4f electrons held in the core, so their levels are left out of the gap.", "check_against_measurements": "This method missed its check: for six elements, differences between mean shifts were 0.32 V off, where 0.25 was allowed and predicting no change gives 0.44. That supports a large change's direction, and not its size. The other quantities are unchecked. No measured shift was compared for Ba. No measured shift was compared for Pr.", "limits": "There is no silicon channel, gate metal or fixed charge, and the layer was put at the interface by hand. The potentials have no explicit long-range electrostatics. PET-MAD's energies favour large dipoles more than r²SCAN's do, so it probably exaggerates differences between layers. The slab's free faces can set its gap. The melt's height is fixed by an assumed volume for each oxide, which the added thickness mostly repeats.", "note": "This is one small glass. Its step scatters from glass to glass by 0.6 to 1.2 V, depending on the layer, so only the mean of many is a prediction. A state's shares are as our DFT code divides it among the atoms, and another division would give other shares.", "caution": "Some of these results are doubtful; see the notes after them.", "zero_of_the_shifts": "The blank only adds HfO₂ to HfO₂, which should shift nothing, yet its vacuum step lies 0.26 ± 0.05 V from that of the stack with no layer, for an unknown cause. So the zero of these shifts is unsure by about that much, and those from the blank were mostly more negative than the measured ones.", "threshold_shift_of_all_cells_V": {"mean": -0.905, "standard_error": 0.081, "cells": 128, "mean_from_the_stack_with_no_layer": -0.641}, "r2SCAN": {"vacuum_step_hafnia_less_silica_eV": -0.971, "slab_gap_eV": 4.129, "highest_filled_state_shares": {"Si": 0.04, "O": 0.95, "Hf": 0.0, "Pr": 0.01, "Ba": 0.0}, "lowest_empty_state_shares": {"Si": 0.01, "O": 0.44, "Hf": 0.53, "Pr": 0.02, "Ba": 0.01}, "threshold_shift_V": -0.402, "largest_force_left_eV_per_angstrom": 0.496, "dopants": {"Ba": {"effective_coordination_number": 6.01, "oxygen_bond_angstrom": 2.747, "share_of_its_oxygens_on_Si": 0.77, "share_of_its_oxygens_on_Hf": 0.31}, "Pr": {"effective_coordination_number": 5.52, "oxygen_bond_angstrom": 2.432, "share_of_its_oxygens_on_Si": 0.59, "share_of_its_oxygens_on_Hf": 0.48}}, "Si_O_Si_bridges": 39, "oxygens_on_one_Si": 18, "O_O_bonds": 0}, "structure_from_the_learned_potentials": {"cell_angstrom": [10.5, 10.5, 29.0], "elements": "Si Si Si O Si O Si O O O O Si Si Si Si O O Si O Si Si O O Si O Si O O Si O O Si O Si O Si Si O Si Si Si O O O O O O O O Si O O O O Si O O O O O O O O O O O O O O O O O O Hf Hf O O O O O O O O O Hf O O O O O O O O Hf O O O Hf O Hf O O Hf O Hf Hf Hf O O O Hf O O Hf Hf O O Hf O O Hf Hf O O O Hf Hf O O Hf Hf O Hf O O O O Hf Hf O O Hf O O O Pr Pr O O O Pr O O Pr O O Ba Pr Pr Ba O O O", "tags": "1011110001110111010111011010011010000100011100000101010010010000010101112111121121112221222121112212112211222222221122221121211112112121121212211111111111111111111", "positions_angstrom": [[3.278, 6.83, 11.065], [4.583, 10.281, 6.001], [5.906, 5.537, 10.967], [9.901, 5.05, 11.863], [9.52, 1.408, 11.068], [0.606, 6.03, 13.941], [7.96, 3.932, 8.386], [3.571, 0.845, 5.243], [2.392, 4.998, 7.505], [3.574, 3.162, 14.187], [7.294, 5.246, 11.837], [8.871, 8.904, 11.979], [2.43, 1.911, 5.76], [7.2, 0.868, 16.232], [4.874, 2.596, 10.493], [3.314, 0.594, 9.763], [4.439, 0.126, 7.604], [2.678, 2.721, 12.886], [9.932, 1.533, 7.259], [0.868, 5.291, 12.524], [8.567, 4.244, 11.456], [4.646, 6.175, 11.773], [4.771, 2.489, 8.781], [3.598, 9.5, 14.665], [6.049, 6.635, 9.671], [3.667, 1.329, 8.405], [3.235, 6.294, 9.522], [2.744, 3.464, 5.331], [8.448, 7.494, 6.557], [0.517, 1.712, 10.759], [8.672, 2.626, 11.931], [3.612, 7.319, 6.288], [1.933, 6.261, 11.786], [7.721, 10.218, 5.819], [0.664, 5.128, 5.639], [2.115, 6.365, 8.336], [6.062, 6.389, 8.026], [1.52, 3.858, 12.769], [2.249, 4.91, 5.88], [8.604, 1.15, 8.113], [9.87, 1.815, 5.655], [7.492, 0.586, 17.837], [0.677, 9.268, 9.4], [9.313, 8.038, 10.634], [9.361, 3.34, 5.318], [0.924, 1.578, 5.19], [7.606, 2.42, 7.928], [9.434, 7.773, 7.835], [8.337, 8.736, 5.517], [10.285, 7.972, 9.241], [4.711, 6.505, 7.166], [5.808, 1.433, 11.128], [7.852, 10.403, 7.432], [4.581, 10.237, 13.605], [9.651, 4.77, 6.061], [9.295, 4.494, 7.634], [0.704, 6.597, 9.11], [6.132, 10.405, 5.474], [3.072, 6.178, 5.232], [7.281, 9.202, 11.976], [4.128, 8.732, 5.701], [7.008, 7.414, 7.251], [8.808, 6.131, 5.727], [6.715, 4.896, 8.016], [2.352, 7.602, 7.297], [4.335, 8.361, 15.582], [8.712, 0.802, 5.076], [9.497, 0.01, 12.04], [2.51, 1.845, 7.387], [8.71, 0.914, 9.709], [8.438, 4.044, 9.886], [3.553, 2.726, 11.488], [8.641, 1.727, 23.851], [3.143, 7.008, 19.658], [8.528, 0.011, 19.727], [2.22, 8.883, 14.022], [4.441, 8.632, 20.251], [8.611, 3.478, 21.896], [0.025, 5.407, 16.426], [9.429, 8.316, 13.404], [0.957, 8.713, 23.924], [7.269, 1.734, 20.038], [7.32, 8.895, 19.509], [2.069, 8.991, 19.35], [4.766, 5.216, 22.381], [8.645, 8.72, 23.86], [8.608, 10.467, 21.904], [2.014, 5.267, 19.974], [5.886, 3.469, 22.084], [3.396, 1.72, 23.863], [8.614, 6.978, 21.895], [4.538, 1.8, 20.264], [0.641, 6.972, 22.095], [3.094, 3.505, 19.758], [0.888, 1.668, 16.423], [9.784, 5.125, 20.212], [3.397, 8.711, 23.851], [7.355, 6.969, 23.477], [2.134, 1.518, 19.474], [10.021, 5.224, 22.382], [4.489, 3.471, 18.236], [1.781, 3.602, 18.118], [7.35, 3.473, 23.477], [3.362, 6.949, 21.903], [8.218, 7.081, 19.778], [3.441, 10.409, 19.816], [10.021, 8.719, 22.394], [3.356, 10.472, 21.906], [3.357, 3.46, 21.897], [3.395, 5.207, 23.857], [10.022, 1.721, 22.389], [0.955, 1.722, 23.919], [0.952, 5.221, 23.915], [7.353, 10.471, 23.485], [9.754, 7.001, 15.015], [9.679, 3.474, 18.204], [0.634, 3.471, 22.098], [2.106, 10.467, 23.494], [6.206, 8.717, 23.908], [0.635, 10.468, 22.111], [8.393, 3.522, 19.844], [5.795, 5.214, 18.694], [6.2, 5.22, 23.906], [7.065, 3.628, 18.148], [8.642, 5.228, 23.848], [0.492, 5.254, 18.479], [5.855, 1.843, 18.585], [10.097, 10.476, 18.306], [9.635, 6.939, 18.396], [2.105, 6.963, 23.488], [0.352, 8.538, 18.314], [7.203, 5.246, 20.165], [4.765, 1.721, 22.387], [9.779, 8.738, 20.216], [6.203, 1.726, 23.91], [9.811, 1.796, 20.205], [0.074, 8.47, 16.237], [4.773, 8.715, 22.384], [0.487, 1.866, 18.36], [5.881, 10.47, 22.1], [4.677, 0.161, 18.264], [2.105, 3.467, 23.485], [5.887, 6.965, 22.086], [4.494, 5.191, 20.256], [8.277, 1.683, 15.341], [5.833, 8.641, 17.402], [8.639, 4.015, 16.109], [4.366, 6.646, 18.097], [5.552, 4.066, 10.484], [2.943, 0.088, 15.726], [0.644, 10.498, 14.815], [1.934, 1.306, 13.223], [3.414, 8.416, 11.075], [1.796, 10.246, 11.181], [1.699, 6.91, 18.087], [8.16, 5.945, 15.166], [2.701, 6.448, 15.562], [6.573, 0.548, 13.214], [3.319, 2.234, 16.198], [5.544, 9.474, 10.001], [6.872, 9.955, 15.54], [6.996, 6.688, 18.076], [5.837, 1.803, 16.401]]}, "structure_after_r2SCAN": {"cell_angstrom": [10.5, 10.5, 29.0], "elements": "Si Si Si O Si O Si O O O O Si Si Si Si O O Si O Si Si O O Si O Si O O Si O O Si O Si O Si Si O Si Si Si O O O O O O O O Si O O O O Si O O O O O O O O O O O O O O O O O O Hf Hf O O O O O O O O O Hf O O O O O O O O Hf O O O Hf O Hf O O Hf O Hf Hf Hf O O O Hf O O Hf Hf O O Hf O O Hf Hf O O O Hf Hf O O Hf Hf O Hf O O O O Hf Hf O O Hf O O O Pr Pr O O O Pr O O Pr O O Ba Pr Pr Ba O O O", "tags": "1011110001110111010111011010011010000100011100000101010010010000010101112111121121112221222121112212112211222222221122221121211112112121121212211111111111111111111", "positions_angstrom": [[3.39, 6.953, 10.97], [4.583, 10.281, 6.001], [5.933, 5.573, 10.952], [9.914, 5.215, 11.658], [9.585, 1.459, 11.051], [0.677, 6.245, 13.675], [7.96, 3.932, 8.386], [3.571, 0.845, 5.243], [2.392, 4.998, 7.505], [3.548, 3.479, 13.996], [7.319, 5.28, 11.8], [8.836, 8.965, 11.883], [2.43, 1.911, 5.76], [7.326, 0.72, 15.788], [4.876, 2.662, 10.448], [3.367, 0.602, 9.769], [4.439, 0.126, 7.604], [2.65, 2.93, 12.736], [9.932, 1.533, 7.259], [0.891, 5.496, 12.277], [8.612, 4.314, 11.412], [4.664, 6.202, 11.748], [4.771, 2.489, 8.781], [3.247, 9.474, 14.49], [6.08, 6.669, 9.661], [3.667, 1.329, 8.405], [3.297, 6.354, 9.457], [2.744, 3.464, 5.331], [8.448, 7.494, 6.557], [0.584, 1.732, 10.742], [8.794, 2.716, 11.938], [3.612, 7.319, 6.288], [1.972, 6.486, 11.605], [7.721, 10.218, 5.819], [0.664, 5.128, 5.639], [2.115, 6.365, 8.336], [6.062, 6.389, 8.026], [1.509, 4.047, 12.495], [2.249, 4.91, 5.88], [8.604, 1.15, 8.113], [9.87, 1.815, 5.655], [7.686, 0.725, 17.358], [0.74, 9.225, 9.406], [9.253, 8.093, 10.544], [9.361, 3.34, 5.318], [0.924, 1.578, 5.19], [7.606, 2.42, 7.928], [9.434, 7.773, 7.835], [8.337, 8.736, 5.517], [10.298, 7.97, 9.226], [4.711, 6.505, 7.166], [5.799, 1.502, 11.094], [7.852, 10.403, 7.432], [4.326, 10.621, 13.937], [9.651, 4.77, 6.061], [9.295, 4.494, 7.634], [0.697, 6.572, 9.096], [6.132, 10.405, 5.474], [3.072, 6.178, 5.232], [7.257, 9.325, 11.85], [4.128, 8.732, 5.701], [7.008, 7.414, 7.251], [8.808, 6.131, 5.727], [6.715, 4.896, 8.016], [2.352, 7.602, 7.297], [4.058, 8.224, 15.132], [8.712, 0.802, 5.076], [9.562, 0.035, 11.995], [2.51, 1.845, 7.387], [8.739, 0.947, 9.713], [8.423, 4.002, 9.877], [3.534, 2.827, 11.369], [8.723, 1.781, 23.274], [3.197, 7.03, 19.112], [8.615, 0.065, 19.18], [2.05, 9.17, 13.421], [4.56, 8.665, 19.618], [8.693, 3.532, 21.32], [0.124, 5.36, 15.979], [9.337, 8.338, 13.281], [1.038, 8.767, 23.347], [7.321, 1.803, 19.511], [7.388, 8.99, 18.93], [2.163, 9.015, 18.874], [4.848, 5.269, 21.804], [8.727, 8.773, 23.283], [8.69, 10.52, 21.328], [2.102, 5.294, 19.464], [5.967, 3.523, 21.507], [3.477, 1.774, 23.286], [8.696, 7.031, 21.318], [4.633, 1.844, 19.684], [0.723, 7.026, 21.518], [3.203, 3.54, 19.166], [0.652, 1.895, 15.873], [9.846, 5.174, 19.689], [3.479, 8.764, 23.274], [7.437, 7.022, 22.9], [2.247, 1.537, 18.866], [10.103, 5.277, 21.805], [4.564, 3.471, 17.611], [1.851, 3.649, 17.598], [7.432, 3.527, 22.9], [3.444, 7.003, 21.326], [8.256, 7.163, 19.202], [3.523, 10.452, 19.239], [10.103, 8.772, 21.817], [3.438, 10.526, 21.329], [3.438, 3.514, 21.32], [3.477, 5.26, 23.28], [10.104, 1.775, 21.812], [1.036, 1.775, 23.342], [1.034, 5.275, 23.338], [7.435, 10.524, 22.908], [9.728, 6.92, 14.809], [9.742, 3.526, 17.715], [0.715, 3.525, 21.521], [2.188, 10.521, 22.917], [6.288, 8.77, 23.332], [0.716, 10.522, 21.534], [8.437, 3.576, 19.296], [5.885, 5.235, 18.097], [6.282, 5.274, 23.329], [7.143, 3.646, 17.571], [8.724, 5.281, 23.271], [0.555, 5.291, 18.005], [5.95, 1.904, 18.01], [10.214, 10.536, 17.782], [9.686, 6.977, 17.855], [2.187, 7.017, 22.911], [0.445, 8.589, 17.813], [7.27, 5.296, 19.581], [4.846, 1.774, 21.81], [9.839, 8.786, 19.659], [6.284, 1.78, 23.333], [9.891, 1.849, 19.654], [-0.035, 8.549, 15.841], [4.855, 8.768, 21.807], [0.555, 1.926, 17.837], [5.962, 10.524, 21.523], [4.725, 0.244, 17.634], [2.187, 3.521, 22.909], [5.969, 7.019, 21.509], [4.596, 5.203, 19.672], [8.377, 1.377, 14.749], [5.675, 8.595, 16.934], [8.897, 3.749, 15.562], [4.38, 6.584, 17.519], [5.574, 4.118, 10.433], [2.415, -0.247, 15.714], [0.298, 10.501, 14.497], [1.999, 1.538, 13.252], [3.654, 8.521, 10.968], [1.851, 10.226, 11.172], [1.746, 6.946, 17.592], [8.238, 5.707, 14.754], [2.865, 5.955, 15.195], [6.386, 0.562, 13.099], [3.374, 1.86, 15.594], [5.712, 9.542, 9.754], [6.936, 9.761, 15.26], [7.014, 6.778, 17.542], [6.018, 1.729, 15.779]]}, "notes_on_the_results": {"known_limit": "Where our DFT code holds a lanthanide's 4f shell in the core, it uses pslibrary's PAW files with an added f projector. That projector was set by agreement with VASP, so a repeat in VASP isn't wholly independent. "}, "run_times": ["melt and quench of 2 cells with the learned potential PET-MAD, 64 runs (163 atoms): 4,009 to 5,451 s each on 4 vCPUs (AMD EPYC).", "r²SCAN relaxation in our DFT code, 128 runs (163 atoms): 138 to 1,197 s each on 16 vCPUs (AMD EPYC, Intel Xeon).", "HSE06 single point in our DFT code, 4 runs (163 atoms): 580 to 788 s each on 16 vCPUs (AMD EPYC)."]}